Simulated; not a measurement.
{"formula": "Ti4CuSnC2", "space_group": "P-6m2", "property": "relaxed structure and formation energy", "method": {"name": "r²SCAN", "program": "dft", "known_error": "On alloys and other crystals with few anions or none in our tests, it missed measured formation enthalpies by 0.05 eV per atom and volumes by 1.5% on average. Its competing phases and elements may have used any of our builds. Put on one zero, their energies agreed within 0.13 meV per atom in nine of ten, but about one magnetic run in fifty ended in another state."}, "notes": ["A learned potential took the relaxation's first steps, and DFT finished it. No distortion of lower symmetry was looked for, except any that an order of spins or orbitals brings, so the crystal may be unstable against one.", "The values with spin–orbit coupling rest on a further run, with no atom moved and the spins started along c. All the others leave it out.", "The hull is built from a list of measured and predicted phases of these elements, in the same method. Most of those were relaxed by a learned potential and then loosely by DFT, which in a few left the potential's cell as it was.", "In our tests the cohesive energies of 22 transition metals missed by 0.4 eV per atom on average, and a compound carries its elements' errors in proportion.", "The states at the Fermi level are averaged over about 0.1 eV.", "A label such as Ti1 counts that element's sites, in the structure's order.", "Our list of phases has no other structure of this formula, so none was compared.", "r²SCAN puts grey tin, the reference for Sn, about 0.1 eV per atom too far below white tin, the metal (against the real difference in Mehl et al., arXiv:2010.07168). So a metal's formation energy can be about 0.1 eV too high for each Sn atom, as our fit to measured intermetallics also finds, with a wide scatter. That changes its energy above the hull only where elemental Sn is a competing phase."], "caution": "Some of these results are doubtful; see the notes after them.", "structure": {"cell": {"a": 3.099, "c": 13.359}, "sites": [["Ti", "2g", 0, 0, 0.3246], ["Ti", "2h", "1/3", "2/3", 0.1528], ["Cu", "1a", 0, 0, 0], ["Sn", "1d", "1/3", "2/3", 0.5], ["C", "2i", "2/3", "1/3", 0.2399]], "relaxed_in": "r²SCAN", "before_relaxation": {"source": "a calculated one from the Open Quantum Materials Database", "space_group": "P-6m2", "cell": {"a": 3.104, "c": 13.458}, "sites": [["Ti", "2g", 0, 0, 0.3256], ["Ti", "2h", "1/3", "2/3", 0.1542], ["Cu", "1a", 0, 0, 0], ["Sn", "1d", "1/3", "2/3", 0.5], ["C", "2i", "2/3", "1/3", 0.2406]]}}, "values": {"formation_energy_eV_per_atom": -0.622, "energy_above_hull_meV_per_atom": 90, "cohesive_energy_eV_per_atom": 5.76, "band_gap_eV": 0.0, "states_at_fermi_level_per_eV_per_atom": 0.57, "unenhanced_sommerfeld_coefficient_mJ_per_K2_per_mol_of_atoms": 1.35, "density_g_per_cm3": 5.94, "volume_Å3_per_atom": 13.89, "magnetic_order": "ferromagnetic", "kind_of_order_is_decided_in_this_method": false, "net_moment_μB_per_formula_unit": 0.69, "formation_energy_with_spin_orbit_eV_per_atom": -0.622, "band_gap_with_spin_orbit_eV": 0.0, "states_at_fermi_level_with_spin_orbit_per_eV_per_atom": 0.58, "dimensions_of_bonding": 3, "is_polar": false, "nearest_neighbours_Å": {"Ti–C": 2.12, "Ti–Cu": 2.72, "Ti–Sn": 2.95}, "neighbours": {"Ti1": "3 C at 2.12 Å, 9 Ti (3 at 2.91 and 6 at 3.10 Å) and 3 Sn at 2.95 Å", "Ti2": "3 C at 2.13 Å, 3 Cu at 2.72 Å and 9 Ti (3 at 2.91 and 6 at 3.10 Å)", "Cu": "6 Ti at 2.72 Å and 6 Cu at 3.10 Å [anticuboctahedron]", "Sn": "6 Ti at 2.95 Å and 6 Sn at 3.10 Å [anticuboctahedron]", "C": "6 Ti (3 at 2.12 and 3 at 2.13 Å) [CTi₆ octahedron, angles 86 to 94°]"}, "lowest_mixture_of_other_formulas": [{"formula": "Ti3SnC2", "space_group": "P6_3/mmc", "share_of_atoms": 0.5, "formation_energy_eV_per_atom": -0.892, "structure_is_from": "the Materials Project"}, {"formula": "Ti3SnC", "space_group": "Cmcm", "share_of_atoms": 0.208, "formation_energy_eV_per_atom": -0.708, "structure_is_from": "Alexandria"}, {"formula": "TiCu2", "space_group": "Cmcm", "share_of_atoms": 0.188, "formation_energy_eV_per_atom": -0.129, "structure_is_from": "the Materials Project"}, {"formula": "Ti3C2", "space_group": "Fddd", "share_of_atoms": 0.104, "formation_energy_eV_per_atom": -0.903, "structure_is_from": "Alexandria"}], "energy_above_that_mixture_meV_per_atom": 90}, "notes_on_the_results": {"notes": ["Through its 3 C, each Ti shares edges with 3 Ti, and corners with 9 Ti (Ti–C–Ti 93 to 179°). That count leaves out Cu and Sn.", "The formation energy is relative to ω-Ti (lower in r²SCAN than its usual form), fcc Cu, grey Sn and graphite.", "The magnetic order is undecided, since a rougher run with opposed spins, which are slight within the atomic spheres, ended near or below parallel spins and wasn't followed up. DFT often gives a metal weak moments that the real one lacks, so this one's may not be real."]}, "run_times": {"relaxation_and_ground_state": ["The learned potential PET-MAD, first guess at the structure, which DFT may not use (8 atoms): 11 s on 4 vCPUs (AMD EPYC).", "r²SCAN single point, 9 runs (8 atoms): from 6 s (507 k-points, light settings) to 34 s (507 k-points, spin-polarised, light settings) on 4 vCPUs, summing to 3.3 min.", "r²SCAN single point, 3 runs (16 atoms, spin-polarised, light settings): from 14 s (338 k-points) to 52 s (392 k-points) on 16 vCPUs (AMD EPYC), summing to 1.7 min.", "r²SCAN relaxation, 3 runs (8 atoms): from 10 s (1,024 k-points, 5 steps) to 18 s (1,024 k-points, spin-polarised, 4 steps) on 16 vCPUs, summing to 45 s.", "r²SCAN single point with band energies (8 atoms, 1,024 k-points, bands at 164 k-points, spin-polarised): 17 s on 16 vCPUs (AMD EPYC).", "r²SCAN single point with density of states (8 atoms, 300 k-points, 2,400-point k-mesh for the density of states, spin-polarised): 14 s on 16 vCPUs (AMD EPYC).", "r²SCAN+SOC single point with density of states (8 atoms, 300 k-points, 2,400-point k-mesh for the density of states): 42 s on 16 vCPUs (Intel Xeon).", "Together these used 72 vCPU-minutes."]}}